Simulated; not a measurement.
{"formula": "Tm5(BO3)2F9", "space_group": "C2/c", "property": "electric field gradients and quadrupole couplings", "method": {"name": "r²SCAN", "program": "our DFT code", "known_error": "In our tests on 74 crystals, 83 quadrupole couplings of various elements lay typically 10% from the measured ones, and within 25% four times in five, though small ones can be far off."}, "notes": ["The gradients are for atoms at rest. Vzz is the tensor's principal value of largest size. A coupling is the size of eQVzz/h, for the isotope's tabulated quadrupole moment Q (Stone, IAEA, INDC(NDS)-0833, 2021). A site's number counts its element's sites in the structure's order.", "Any hyperfine field from the 4f moments of Tm is left out.", "The remaining notes are on the crystal's structure and ground state.", "Tm is calculated as trivalent, with its 4f electrons held in the core, so their moment and levels are left out. Its PAW file is pslibrary's, regenerated with an added f projector that was set by agreement with VASP.", "Tm's empty 4f level may really lie below the conduction band, and narrow the gap.", "The gap in r²SCAN is usually too narrow, unless a real 4f level lies inside it."], "caution": "Some of these results are doubtful; see the notes after them.", "values": {"sites": {"Tm1": {"Vzz_1e21_V_per_m2": null}, "Tm2": {"Vzz_1e21_V_per_m2": null}, "Tm3": {"Vzz_1e21_V_per_m2": null}, "B": {"Vzz_1e21_V_per_m2": 2.92, "asymmetry": 0.04, "Vzz_axis": "at 89° to its shortest bond (to O)", "isotope": "11B", "quadrupole_coupling_size_MHz": 2.87, "highest_NQR_line_MHz": 1.43}, "O1": {"Vzz_1e21_V_per_m2": -5.63, "asymmetry": 0.83, "isotope": "17O", "quadrupole_coupling_size_MHz": 3.48, "highest_NQR_line_MHz": 0.947}, "O2": {"Vzz_1e21_V_per_m2": -5.15, "asymmetry": 0.97, "isotope": "17O", "quadrupole_coupling_size_MHz": 3.19, "highest_NQR_line_MHz": 0.847}, "O3": {"Vzz_1e21_V_per_m2": 4.67, "asymmetry": 0.65, "isotope": "17O", "quadrupole_coupling_size_MHz": 2.89, "highest_NQR_line_MHz": 0.811}, "F1": {"Vzz_1e21_V_per_m2": -4.32, "asymmetry": 0.33}, "F2": {"Vzz_1e21_V_per_m2": -4.52, "asymmetry": 0.59}, "F3": {"Vzz_1e21_V_per_m2": -4.38, "asymmetry": 0.57}, "F4": {"Vzz_1e21_V_per_m2": -5.07, "asymmetry": 0.61}, "F5": {"Vzz_1e21_V_per_m2": -4.61, "asymmetry": 0.82}}}, "structure": {"cell": {"a": 20.098, "b": 5.952, "c": 8.125, "beta": 100.21}, "sites": [["Tm", "4e", 0, 0.1118, 0.25], ["Tm", "8f", 0.1097, 0.3891, 0.9072], ["Tm", "8f", 0.1939, 0.122, 0.3199], ["B", "8f", 0.1113, 0.0965, 0.5633], ["O", "8f", 0.0906, 0.2412, 0.4343], ["O", "8f", 0.0925, 0.1037, 0.718], ["O", "8f", 0.1596, 0.0609, 0.0397], ["F", "4e", 0, 0.4875, 0.25], ["F", "8f", 0.0316, 0.1839, 0.9882], ["F", "8f", 0.1322, 0.4281, 0.1861], ["F", "8f", 0.2107, 0.425, 0.4815], ["F", "8f", 0.2258, 0.2193, 0.7862]], "relaxed_in": "r²SCAN", "starting_structure": "a calculated one from the Materials Project"}, "ground_state": {"method": "r²SCAN", "program": "our DFT code", "energy_above_hull_meV_per_atom": 17, "magnetic_order_without_4f_moments": "none"}, "notes_on_the_results": {"notes": ["In 10²¹ V/m², Vzz comes out as −16.8 (asymmetry 0.23) at Tm1, +23.0 (asymmetry 0.83) at Tm2 and +12.5 (asymmetry 0.12) at Tm3. That isn't given as a value, since the 4f electrons are frozen as a round shell, which leaves out their own gradient.", "Among the atoms of B, Vzz lies along 2 different directions.", "By Löwdin's projections, B's p orbital along the axis of Vzz holds 0.50 electrons, and the two across it 0.65 each on average. These counts move charge from anions to cations, so they compare only between sites with like neighbours, and to about 0.03 electron. In our tests an imbalance of under 0.2 electron followed the gradient poorly.", "Where the asymmetry is near 1, Vzz's sign and axis say little."]}, "run_times": {"this_property": ["Our DFT code, r²SCAN single point with electric field gradients (44 atoms, 100 k-points): 23 s on 16 vCPUs (AMD EPYC).", "Our DFT code, r²SCAN single point (44 atoms, 100 k-points): 37 s on 16 vCPUs (AMD EPYC).", "Together these used 16 vCPU-minutes."]}}